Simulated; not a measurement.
{"formula": "Sr3O2I2", "space_group": "C2/m", "property": "Bader charges", "method": {"name": "r²SCAN+rVV10, with Bader's analysis of the density", "program": "our DFT code", "known_error": "In our tests on over 100 crystals, our DFT code's and VASP's mean charges of an element differed by 0.01 e in the median, and by about 0.3 e at most, in perchlorates, where our DFT code's match a calculation with all the electrons."}, "notes": ["A Bader charge is not an oxidation state: in a salt it's usually smaller, and in an alloy it also counts how the atoms share the space.", "Our own script averages the atoms' charges, and gives any maximum of the density on a bond between two like atoms of a non-metal or metalloid to those atoms.", "The values leave out spin–orbit coupling.", "The remaining notes are on the crystal's structure and ground state.", "The gap in r²SCAN+rVV10 is typically 20 to 30% too narrow, by our tests."], "structure": {"cell": {"a": 13.587, "b": 4.154, "c": 8.41, "beta": 124.62}, "sites": [["Sr", "2a", 0, 0, 0], ["Sr", "4i", 0.1991, 0, 0.7935], ["O", "4i", 0.1949, 0, 0.0732], ["I", "4i", 0.4224, 0, 0.6408]], "relaxed_in": "r²SCAN+rVV10", "starting_structure": "a calculated one from the Alexandria database"}, "values": {"mean_charges_e": {"Sr": 1.54, "O": -1.5, "I": -0.81}, "mean_basin_volumes_Å3": {"Sr": 19.5, "O": 19.1, "I": 49.2}}, "ground_state": {"method": "r²SCAN+rVV10", "program": "our DFT code", "energy_above_hull_meV_per_atom": 48, "magnetic_order": "none"}, "run_times": {"this_property": ["Our DFT code, r²SCAN+rVV10 single point with Bader charges (7 atoms, 225 k-points): 35 s on 4 vCPUs (Intel Xeon)."]}}